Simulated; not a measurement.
{"formula": "LiTi2(PO4)3", "space_group": "R-3c", "property": "band gap under pressure", "method": {"name": "r²SCAN, from cells of slightly less and more volume with the shape and atoms relaxed, at 0 K", "program": "dft", "known_error": "In our tests of r²SCAN on nine mostly stiff crystals without moments, the gap's dE/d ln V was on average 1.0 eV from the measured one and its dE/dP 7 meV per GPa, though a soft crystal's error per GPa can be many times that."}, "notes": ["The remaining notes are on the crystal's structure and ground state.", "The gap in r²SCAN is typically 20 to 30% too narrow, by our tests."], "values": {"gap_slope_with_pressure_meV_per_GPa": 25.6, "gap_slope_with_log_volume_eV": -2.43, "least_direct_gap_slope_with_log_volume_eV": -2.33, "hydrostatic_bulk_modulus_GPa": 95.1}, "structure": {"cell": {"a": 8.546, "c": 20.785}, "sites": [["Li", "6b", 0, 0, 0], ["Ti", "12c", 0, 0, 0.1409], ["P", "18e", 0.2909, 0, 0.25], ["O", "36f", 0.0009, 0.1878, 0.1899], ["O", "36f", 0.0233, 0.1879, 0.9203]], "relaxed_in": "r²SCAN", "starting_structure": "a measured one from the Crystallography Open Database"}, "ground_state": {"method": "r²SCAN", "program": "dft", "energy_above_hull_meV_per_atom": 0, "band_gap_eV": 3.0, "magnetic_order": "none"}, "notes_on_the_results": {"notes": ["With 2% less and more volume (steps of 0.02 in ln V), and the shape and atoms relaxed, the pressure changes by +1.99 and −1.82 GPa, which is a bulk modulus of 95.1 GPa. Each 1% of volume changes a by 0.19% and c by 0.61%.", "The r²SCAN gap changes by +48 meV when squeezed and by −49 meV when stretched, so dE/d ln V is −2.43 eV and dE/dP is 25.6 meV per GPa.", "The least direct gap changes by +47 meV when squeezed and by −46 meV when stretched, so its dE/d ln V is −2.33 eV and its dE/dP is 24.5 meV per GPa."]}, "run_times": {"this_property": ["r²SCAN relaxation in a fixed cell, 5 runs (36 atoms, 108 k-points): from 18 s (3 steps) to 32 s (7 steps) on 16 vCPUs (AMD EPYC), summing to 2.0 min.", "r²SCAN single point with band energies, 3 runs (36 atoms, 3×3×3 k-mesh): from 11 s (bands at 25 k-points) to 11 s (bands at 26 k-points) on 16 vCPUs (AMD EPYC), summing to 33 s.", "Together these used 41 vCPU-minutes."]}}